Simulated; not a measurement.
{"property": "core-level binding energies and their shifts (XPS)", "surface": "bare amorphous InGaZnO₄", "species": "ZnEt2 (diethylzinc), after a reaction on the surface. It is split into C2H5Zn (bonded to the surface's O) and C2H5 (bonded to the surface's In). Within the adsorbate 1 Zn–C bond opened. Within the slab 1 In–O bond opened and 1 Zn–O bond formed.", "structure_from": "r²SCAN+rVV10 in our DFT code relaxed it, after a search with a learned potential. That search was for the whole adsorbate and met this product on the way, so other products may lie lower, and the barrier to it wasn't calculated. In that functional it lies at -2.83 eV from the clean slab and the free adsorbate.", "series": ["Core levels of the products of the adsorption of compounds of Zn on bare amorphous InGaZnO₄, changing the ligands"], "slab": "The slab was cut from a glass that the learned potential PET-MAD-S 1.6 quenched from the melt, and that r²SCAN+rVV10 relaxed to zero stress. Its lower part is held, and carries three split water molecules. That potential placed the water, and annealed the slab, and r²SCAN+rVV10 then chose among several forms. Here its cell has 51 O, 13 Zn, 12 In, 12 Ga, 16 H and 4 C in all, on 1.16 nm², which makes 0.86 of the added species per nm². This is one patch of 1.2 nm² of one glass, whose sites differ from each other and from other patches'.", "definition": "A binding energy is the energy that takes one electron out of that atom's core shell, with the other electrons relaxed and the nuclei held, as in the main line of an X-ray photoelectron spectrum (XPS). It counts from the clean face's vacuum level, with the substrate's own lines held where they are on the clean face, as spectra are aligned in practice. A measured spectrum counts from the sample's Fermi level, and so lies several eV lower, so it's the distances between the lines here, the substrate's included, that compare with one. A shift is this line less the other, so that a positive one is a higher binding energy. Its initial-state part is the change in the depth of the shell's Kohn–Sham level without a hole, and its final-state part is the rest, which is negative where the hole is better screened. Satellites, multiplets and vibrations are left out.", "method": "Plane-wave PAW DFT in VASP 6.6.1, in r²SCAN, HSE06 and PBEsol, all on that one structure, with a cutoff of 450 eV, real-space projectors, Gaussian smearing of 0.05 eV, the Γ point, and the Coulomb kernel cut off across the vacuum. The PAW files are O, Zn, In_d, Ga_d, H and C. Each energy is the difference of two self-consistent total energies, with and without the hole (ΔSCF). The hole is spherical and has no spin, and the rest of the core is frozen. The runs have no spin. The electron leaves the slab. Our own classical correction turns the thin slab, with a hole in every cell, into a thick solid with one hole. It treats the hole as a charge in a layered dielectric (after Komsa and Pasquarello, Phys. Rev. Lett. 110, 095505, 2013), whose permittivity is the slab's own answer to a field in r²SCAN. With a hole the bands' fillings are held, with few or no empty bands, so VASP's warnings of too few bands and of their order are expected. The energy is minimised until a step gains under 3 meV, or for at most 16 steps (twice, if those still gain over 30), in PBEsol from the ground state's orbitals, and then in each other functional from the last one's. That aims at the state which grows out of the ground state, though where the hole pulls an empty level down, electrons can drift into it. Charges are Bader's, from critic2, and count the hole's own. They're only a rough guide to a shift, since a hole makes its atom's basin swell, and the border between two atoms of one element moves easily. So a species' gain of Bader electrons overstates what the hole draws from the slab, most of all where its atom is bonded to the surface. A bond here is a distance within about 0.4 Å of the sum of two covalent radii.", "scale": "The calculation gives only differences, so each functional is made to match one measured line of each element, which no shift depends on: Zn 2p3/2 at 1021.8 eV from the Fermi level in zinc (as given by the X-Ray Data Booklet), with HSE06 made to match r²SCAN on ZnMe2 gas instead; C 1s at 290.84 eV in CH4 gas (as given by Wang and Chong, 2025); In 3d5/2 at 443.9 eV from the Fermi level in indium (as given by the X-Ray Data Booklet), with HSE06 made to match r²SCAN on InMe3 gas instead; O 1s at 539.9 eV in H2O gas (as given by Ozaki et al., 2016); Ga 2p3/2 at 1116.4 eV from the Fermi level in gallium (as given by the X-Ray Data Booklet), with HSE06 made to match r²SCAN on GaMe3 gas instead. ", "known_errors": "Our lab check was on OH, water and small molecules on oxides, half of them on TiO₂. r²SCAN missed 14 measured shifts between two lines of one element in one sample by 0.30 eV on average, or 11% of their mean size (HSE06 by 0.31 eV and PBEsol by 0.29 eV), and by 1.1 at most, and had the right sign in 14 of the 14 of 0.2 eV or more. It missed 4 distances between lines of unlike elements by 0.34 eV on average, or 0.16% (HSE06 by 0.26 eV and PBEsol by 0.53 eV), and by 0.5 at most. That met our own marks. It had no case like this one, with such a species on this sort of substrate, so these values' errors may be larger. The scale of Zn, In and Ga is set in a metallic crystal, and carries over to other materials less well. On such scales r²SCAN's binding energies of gases were off from measurements by -0.1 to +0.1 eV for Sn, -1.2 to -0.3 eV for Ti, -1.1 to -0.3 eV for Cr, +0.3 to +0.4 eV for Fe and +0.2 to +0.9 eV for Co (at most 0.3%), and no other element was tested. A distance between such a line and another element's has that error too, and shifts between like compounds should be surer. On the molecules by which we chose the PAW files, r²SCAN's shifts differed on average from those of all-electron PySCF, whose whole core relaxes, by 0.14 eV for Zn (6%; 3 molecules; 0.29 eV in the final-state part alone), 0.05 eV for C (1%; 10 molecules; 0.03 eV in the final-state part alone), 0.04 eV for In (2%; 3 molecules; 0.08 eV in the final-state part alone), 0.03 eV for O (2%; 8 molecules; 0.05 eV in the final-state part alone) and 0.04 eV for Ga (2%; 4 molecules; 0.29 eV in the final-state part alone). In tests on a few insulators and semiconductors, a line moved by 0.03 eV on average and 0.16 at most with the holes twice as far apart, at the same coverage (21 holes, in PBEsol); by 0.03 eV on average and 0.10 at most with a thicker slab (9 holes, in PBEsol); by 0.01 eV on average and 0.08 at most with a finer k-mesh (15 holes, in PBEsol); by 0.03 eV on average and 0.13 at most with a cutoff of 600 eV and exact projectors (9 holes, in r²SCAN). Between our thin slabs of one compound, the distance of the substrate's own lines from each other varies by up to about 0.4 eV (0.7 in SrTiO₃). No shift of a surface species from a free molecule was checked against measurements, and such a one also has the error of the face's vacuum level. The lines are for this coverage, and include the field of the species in the other cells. In three PBEsol tests outside metals, a quarter of the coverage moved a line by 0.14 to 0.37 eV, or 14 to 27% of the species' change to the vacuum level. A line also depends on its structure: bonds 0.02 Å shorter moved one molecule's Hf 4f by 0.22 eV.", "substrate": {"about": "Its own lines are of a hole on one atom near the clean slab's middle, which is only 5 Å under its outermost atoms, moved by their initial-state shifts to the mean of that element's atoms there.", "binding_energy_eV": {"In 3d5/2": {"r²SCAN": 450.38, "HSE06": 450.5, "PBEsol": 450.19}, "Ga 2p3/2": {"r²SCAN": 1123.01, "HSE06": 1123.15, "PBEsol": 1122.76}, "Zn 2p3/2": {"r²SCAN": 1027.16, "HSE06": 1027.3, "PBEsol": 1027.0}, "O 1s": {"r²SCAN": 536.04, "HSE06": 536.05, "PBEsol": 536.09}}, "standard_deviation_of_those_atoms'_levels_in_r²SCAN_eV": {"In": 0.25, "Ga": 0.2, "Zn": 0.23, "O": 0.27}, "electronic_permittivity_in_the_slab's_middle_in_r²SCAN": 4.2, "change_of_the_vacuum_level_from_the_clean_face's_in_r²SCAN_eV": -0.61}, "lines": [{"line": "Zn 2p3/2", "atom": "Zn1", "which_is": "Zn in C2H5Zn, bonded to C, and to 2 O of the surface", "atoms_like_it_with_itself": 1, "bond_lengths_ang": {"C": [1.94], "surface O": [2.0, 2.0]}, "height_over_the_clean_face's_outermost_heavy_atom_ang": -0.5, "binding_energy_eV": {"r²SCAN": 1027.22, "HSE06": 1027.26, "PBEsol": 1027.09}, "shifts": [{"from": "the substrate's own line", "eV": {"r²SCAN": 0.06, "HSE06": -0.04, "PBEsol": 0.09}, "initial-state_part_in_r²SCAN_eV": 0.25, "final-state_part_in_r²SCAN_eV": -0.19}, {"from": "free ZnEt2's Zn bonded to 2 C", "eV": {"r²SCAN": -1.2, "HSE06": -1.15, "PBEsol": -1.27}, "initial-state_part_in_r²SCAN_eV": -0.09, "final-state_part_in_r²SCAN_eV": -1.11}], "in_r²SCAN": {"bader_charge_without_and_with_the_hole_e": [0.99, 1.55], "species'_gain_of_bader_electrons_with_the_hole": 0.2, "correction_for_the_hole's_images_already_included_eV": 2.74}}, {"line": "C 1s", "atom": "C2", "which_is": "C in C2H5, bonded to 2 H and C, and to In of the surface", "atoms_like_it_with_itself": 1, "bond_lengths_ang": {"H": [1.09, 1.09], "C": [1.53], "surface In": [2.16]}, "height_over_the_clean_face's_outermost_heavy_atom_ang": 1.0, "binding_energy_eV": {"r²SCAN": 289.81, "HSE06": 289.9, "PBEsol": 289.91}, "shifts": [{"from": "free ZnEt2's C bonded to 2 H, C and Zn", "eV": {"r²SCAN": 0.36, "HSE06": 0.43, "PBEsol": 0.29}, "initial-state_part_in_r²SCAN_eV": 1.72, "final-state_part_in_r²SCAN_eV": -1.36}], "in_r²SCAN": {"bader_charge_without_and_with_the_hole_e": [-0.31, -1.15], "species'_gain_of_bader_electrons_with_the_hole": 0.44, "correction_for_the_hole's_images_already_included_eV": 2.93}}, {"line": "C 1s", "atom": "C3", "which_is": "C in C2H5Zn, bonded to 2 H, C and Zn", "atoms_like_it_with_itself": 1, "bond_lengths_ang": {"H": [1.09, 1.1], "C": [1.53], "Zn": [1.94]}, "height_over_the_clean_face's_outermost_heavy_atom_ang": -0.1, "binding_energy_eV": {"r²SCAN": 288.83, "HSE06": 288.83, "PBEsol": 288.94}, "shifts": [{"from": "free ZnEt2's C bonded to 2 H, C and Zn", "eV": {"r²SCAN": -0.62, "HSE06": -0.64, "PBEsol": -0.67}, "initial-state_part_in_r²SCAN_eV": 0.76, "final-state_part_in_r²SCAN_eV": -1.38}], "in_r²SCAN": {"bader_charge_without_and_with_the_hole_e": [-0.31, -1.15], "species'_gain_of_bader_electrons_with_the_hole": 0.17, "correction_for_the_hole's_images_already_included_eV": 2.81}}, {"line": "C 1s", "atom": "C4", "which_is": "C in C2H5, bonded to 3 H and C", "atoms_like_it_with_itself": 1, "bond_lengths_ang": {"H": [1.09, 1.09, 1.1], "C": [1.53]}, "height_over_the_clean_face's_outermost_heavy_atom_ang": 0.9, "binding_energy_eV": {"r²SCAN": 290.57, "HSE06": 290.64, "PBEsol": 290.5}, "shifts": [{"from": "free ZnEt2's C bonded to 3 H and C", "eV": {"r²SCAN": 0.2, "HSE06": 0.27, "PBEsol": 0.1}, "initial-state_part_in_r²SCAN_eV": 1.47, "final-state_part_in_r²SCAN_eV": -1.27}], "in_r²SCAN": {"bader_charge_without_and_with_the_hole_e": [-0.02, -1.09], "species'_gain_of_bader_electrons_with_the_hole": 0.21, "correction_for_the_hole's_images_already_included_eV": 2.93}}, {"line": "C 1s", "atom": "C5", "which_is": "C in C2H5Zn, bonded to 3 H and C", "atoms_like_it_with_itself": 1, "bond_lengths_ang": {"H": [1.09, 1.09, 1.09], "C": [1.53]}, "height_over_the_clean_face's_outermost_heavy_atom_ang": 1.0, "binding_energy_eV": {"r²SCAN": 289.62, "HSE06": 289.62, "PBEsol": 289.61}, "shifts": [{"from": "free ZnEt2's C bonded to 3 H and C", "eV": {"r²SCAN": -0.75, "HSE06": -0.75, "PBEsol": -0.8}, "initial-state_part_in_r²SCAN_eV": 0.41, "final-state_part_in_r²SCAN_eV": -1.16}], "in_r²SCAN": {"bader_charge_without_and_with_the_hole_e": [-0.01, -1.1], "species'_gain_of_bader_electrons_with_the_hole": 0.13, "correction_for_the_hole's_images_already_included_eV": 2.96}}, {"line": "In 3d5/2", "atom": "In6", "which_is": "surface In bonded to 3 O, and to C of the species", "atoms_like_it_with_itself": 1, "bond_lengths_ang": {"O": [2.08, 2.1, 2.11], "species C": [2.16]}, "height_over_the_clean_face's_outermost_heavy_atom_ang": -0.5, "binding_energy_eV": {"r²SCAN": 450.18, "HSE06": 450.24, "PBEsol": 450.1}, "shifts": [{"from": "the substrate's own line", "eV": {"r²SCAN": -0.2, "HSE06": -0.26, "PBEsol": -0.09}, "initial-state_part_in_r²SCAN_eV": -0.26, "final-state_part_in_r²SCAN_eV": 0.06}], "in_r²SCAN": {"bader_charge_without_and_with_the_hole_e": [1.61, 2.01], "correction_for_the_hole's_images_already_included_eV": 2.74}}, {"line": "O 1s", "atom": "O7", "which_is": "surface O bonded to Ga and In, and to Zn of the species", "atoms_like_it_with_itself": 2, "bond_lengths_ang": {"Ga": [1.79], "In": [2.1], "species Zn": [2.0]}, "height_over_the_clean_face's_outermost_heavy_atom_ang": -1.0, "binding_energy_eV": {"r²SCAN": 535.84, "HSE06": 535.81, "PBEsol": 535.94}, "shifts": [{"from": "the substrate's own line", "eV": {"r²SCAN": -0.2, "HSE06": -0.23, "PBEsol": -0.14}, "initial-state_part_in_r²SCAN_eV": -0.36, "final-state_part_in_r²SCAN_eV": 0.16}], "in_r²SCAN": {"bader_charge_without_and_with_the_hole_e": [-1.27, -0.78], "range_of_the_like_atoms'_initial-state_shifts_from_this_one_eV": [0.0, 0.27], "correction_for_the_hole's_images_already_included_eV": 2.65}}, {"line": "Zn 2p3/2", "atom": "Zn8", "which_is": "surface Zn bonded to 4 O", "atoms_like_it_with_itself": 1, "bond_lengths_ang": {"O": [1.87, 1.92, 2.09, 2.24]}, "height_over_the_clean_face's_outermost_heavy_atom_ang": -1.7, "binding_energy_eV": {"r²SCAN": 1027.52, "HSE06": 1027.64, "PBEsol": 1027.4}, "shifts": [{"from": "the substrate's own line", "eV": {"r²SCAN": 0.36, "HSE06": 0.35, "PBEsol": 0.4}, "initial-state_part_in_r²SCAN_eV": 0.29, "final-state_part_in_r²SCAN_eV": 0.07}], "in_r²SCAN": {"bader_charge_without_and_with_the_hole_e": [1.29, 1.87], "correction_for_the_hole's_images_already_included_eV": 2.58}}, {"line": "O 1s", "atom": "O9", "which_is": "surface O bonded to Ga, In and Zn", "atoms_like_it_with_itself": 1, "bond_lengths_ang": {"Ga": [1.89], "In": [2.04], "Zn": [2.09]}, "height_over_the_clean_face's_outermost_heavy_atom_ang": -2.5, "binding_energy_eV": {"r²SCAN": 536.04, "HSE06": 536.06, "PBEsol": 536.12}, "shifts": [{"from": "the substrate's own line", "eV": {"r²SCAN": 0.0, "HSE06": 0.01, "PBEsol": 0.03}, "initial-state_part_in_r²SCAN_eV": 0.2, "final-state_part_in_r²SCAN_eV": -0.2}], "in_r²SCAN": {"bader_charge_without_and_with_the_hole_e": [-1.27, -0.81], "correction_for_the_hole's_images_already_included_eV": 2.55}}], "agreement_of_the_functionals": {"shifts_whose_sign_they_agree_on": 6, "shifts_whose_sign_they_disagree_on": 0, "other_shifts_within_0.1_eV_of_zero_in_one_or_more": 4, "their_mean_span": "0.10 eV, or 25% of the shifts' mean size"}, "clean_face's_top_atoms'_binding_energies_in_r²SCAN_eV": ["Zn bonded to 3 O, 3.0 Å deep: 1027.48", "Zn bonded to 3 O, 1.9 Å deep: 1028.13", "O bonded to Ga and In, 0.0 Å deep: 535.19", "In bonded to 4 O, 1.1 Å deep: 450.23", "O bonded to 2 Ga and Zn, 3.1 Å deep: 536.43", "O bonded to Zn and 2 Ga, 0.9 Å deep: 537.14", "O bonded to Ga, Zn and In, 2.0 Å deep: 536.06", "O bonded to Ga, Zn and In, 2.1 Å deep: 536.50", "O bonded to 3 Ga, 2.8 Å deep: 535.98", "O bonded to 3 Ga, 1.5 Å deep: 537.15", "O bonded to 2 Ga, 0.4 Å deep: 535.70"], "structure": {"about": "In Å, with z along the outward normal. The atoms with lines are numbered, and the rest of the species and the slab's nearest atoms follow.", "cell_ang": [[10.829, 0.0, 0.0], [0.318, 10.751, 0.0], [0.0, 0.0, 24.0]], "atoms": ["Zn1 0.00 0.00 0.00", "C2 -1.26 -4.40 1.52", "C3 1.29 1.38 0.47", "C4 -2.63 -5.05 1.38", "C5 2.30 0.81 1.47", "In6 -0.92 -2.90 0.01", "O7 0.78 -1.77 -0.51", "Zn8 -1.83 2.65 -1.18", "O9 -1.54 0.73 -1.96", "H 3.10 1.53 1.66", "H 1.82 0.58 2.43", "H 2.75 -0.11 1.11", "H 1.82 1.65 -0.46", "H 0.83 2.30 0.83", "H -2.71 -5.61 0.44", "H -2.82 -5.78 2.18", "H -3.44 -4.32 1.41", "H -1.16 -3.91 2.49", "H -0.46 -5.15 1.45", "Ga 1.79 -1.84 -1.98", "O -0.26 3.65 -1.17", "Ga -2.80 0.06 -0.71", "O -3.20 1.80 -0.13", "O -1.72 -0.97 0.28", "In -0.41 0.41 -3.63", "O -1.49 -3.65 -1.84", "O -2.96 4.41 -1.98", "O -6.21 2.80 0.20", "Zn -4.24 5.73 -1.38", "Zn 1.14 3.35 -2.40", "Zn -1.01 5.23 -1.90", "O -7.81 3.30 -2.59", "O 1.55 -3.43 -2.92", "O 1.43 -0.52 -3.21", "O -3.95 7.59 -1.40", "O -3.19 0.41 -4.65", "O 3.69 -2.17 -1.85", "O 0.51 2.29 -3.92", "Ga -4.98 1.75 -0.64", "Ga -6.56 3.78 -1.30", "Ga -3.40 4.13 -3.76", "O -4.68 -0.17 -0.95"]}, "run_times": ["the ground state of a slab in VASP, in PBEsol and then r²SCAN and then HSE06, with its answer to a field (108 atoms): 1,448 s on 16 vCPUs (AMD EPYC).", "a core hole of a slab in VASP, in PBEsol and then r²SCAN and then HSE06, 9 runs (108 atoms): 766 to 1,315 s each on 16 vCPUs (AMD EPYC, Intel Xeon)."]}